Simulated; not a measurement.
{"formula": "Nb4W3Mo4", "space_group": "C2/m", "property": "plasma frequency and Fermi velocity", "method": {"name": "r²SCAN", "program": "The DFT code and BoltzTraP2 26.3.1", "known_error": "In our tests on 28 metals, its plasma frequencies missed the measured ones by 13% in the median and were mostly too high, most of all in the magnets Fe and FeSn, at 1.7 and 2.6 times the measured."}, "notes": ["BoltzTraP2 interpolated the bands from 6656 irreducible k-points. The sums over the Fermi surface are at 300 K, without spin–orbit coupling. The plasma frequency is Drude's, unscreened. All electrons are taken to have one mean free path λ, which isn't calculated. Correlations that make electrons heavier are left out."], "structure": {"cell": {"a": 28.792, "b": 4.527, "c": 2.78, "beta": 93.64}, "sites": [["Nb", "4i", 0.1824, 0, 0.4599], ["Nb", "4i", 0.4539, 0, 0.6334], ["W", "2a", 0, 0, 0], ["W", "4i", 0.3632, 0, 0.9193], ["Mo", "4i", 0.0917, 0, 0.7291], ["Mo", "4i", 0.273, 0, 0.1786]], "relaxed_in": "r²SCAN", "starting_structure": "a calculated one from the Alexandria database"}, "values": {"plasma_frequency_eV": 6.86, "rms_fermi_velocity_1e5_m_per_s": 8.06, "resistivity_times_mean_free_path_1e-16_ohm_m2": 8.92, "lowest_plasma_frequency_eV": 6.51, "highest_plasma_frequency_eV": 7.45, "resistivity_times_mean_free_path_along_best_axis_1e-16_ohm_m2": 7.47, "resistivity_times_mean_free_path_along_worst_axis_1e-16_ohm_m2": 9.9}, "ground_state": {"method": "r²SCAN", "program": "dft", "energy_above_hull_meV_per_atom": 41, "magnetic_order": "none"}, "notes_on_the_results": {"notes": ["The plasma frequency is 7.45 eV along c, 6.58 along b and 6.51 normal to the bc plane, with a root mean square of 6.86. On their own k-mesh, these sums have 0.46 states per eV and atom at the Fermi level.", "The resistivity times λ is 7.47 × 10⁻¹⁶ Ω m² at 4° from c, 9.85 at 4° from the normal to the bc plane and 9.90 along b, with a harmonic mean of 8.92."]}, "run_times": {"this_property": ["r²SCAN single point with band energies, 16 runs (11 atoms, 240 k-points): from 12 s (bands at 127 k-points) to 37 s (bands at 1,109 k-points) on 16 vCPUs, summing to 7.4 min.", "BoltzTraP2, band interpolation and Boltzmann transport, 4 runs (11 atoms, 10 bands): from 10 s (127 irreducible k-points) to 34 s (2,435 irreducible k-points) on 4 vCPUs (AMD EPYC), summing to 70 s.", "BoltzTraP2, band interpolation and Boltzmann transport (11 atoms, 10 bands, 6,656 irreducible k-points): 2.3 min on 32 vCPUs (Intel Xeon).", "Together these used 3.3 vCPU-hours."]}}